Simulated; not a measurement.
{"formula": "ScCu8Ga3", "space_group": "P3m1", "property": "Bader charges", "method": {"name": "r²SCAN, with Bader's analysis of the density", "program": "our DFT code", "known_error": "In our tests on over 100 crystals, our DFT code's and VASP's mean charges of an element differed by 0.01 e in the median, and by about 0.3 e at most, in perchlorates, where our DFT code's match a calculation with all the electrons."}, "notes": ["Sites are numbered by element in the order of the structure's list, and are given only where an element's atoms differ by 0.05 e or more.", "A Bader charge is not an oxidation state: in a salt it's usually smaller, and in an alloy it also counts how the atoms share the space.", "Our own script averages the atoms' charges, and gives any maximum of the density on a bond between two like atoms of a non-metal or metalloid to those atoms.", "Electrons between the atoms, as in an electride, count as an atom's unless the density has a maximum there."], "values": {"mean_charges_e": {"Sc": 1.59, "Cu": -0.25, "Ga": 0.13}, "charges_of_unlike_sites_e": {"Cu1": -0.34, "Cu2": -0.15, "Cu3": -0.21, "Cu4": -0.29, "Ga1": 0.13, "Ga2": -0.03, "Ga3": 0.29}, "mean_basin_volumes_Å3": {"Sc": 10.6, "Cu": 12.9, "Ga": 15.6}}, "structure": {"cell": {"a": 4.866, "c": 7.813}, "sites": [["Sc", "1a", 0, 0, 0], ["Cu", "1b", "1/3", "2/3", 0.0715], ["Cu", "1b", "1/3", "2/3", 0.569], ["Cu", "3d", 0.1632, 0.8368, 0.3232], ["Cu", "3d", 0.503, 0.497, 0.814], ["Ga", "1a", 0, 0, 0.6241], ["Ga", "1c", "2/3", "1/3", 0.1307], ["Ga", "1c", "2/3", "1/3", 0.5085]], "relaxed_in": "r²SCAN", "starting_structure": "a calculated one from the Alexandria database"}, "ground_state": {"method": "r²SCAN", "program": "our DFT code", "energy_above_hull_meV_per_atom": 104, "magnetic_order": "none"}, "run_times": {"this_property": ["Our DFT code, r²SCAN single point with Bader charges (12 atoms, 700 k-points): 82 s on 4 vCPUs (Intel Xeon)."]}}